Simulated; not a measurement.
{"formula": "Ba2WO3F4", "space_group": "Cc", "property": "point defect", "of": {"defect": "interstitial O"}, "method": {"name": "HSE06 supercell at one k-point, with the atoms held where r²SCAN left them after a search in PBEsol, and corrected for its size", "program": "VASP 6.6.1, with our DFT code for the band gap and the permittivities, and pydefect 0.10.1 for the correction"}, "notes": ["Charges from +2 to −2 were calculated, in a supercell of 80 atoms whose images lie 11.5 Å apart. There, at one mean-value k-point, away from Γ, VASP relaxed 24 defect structures with PBEsol, and then, with r²SCAN, the best at each charge that the defect held. A relaxation stops, often at its first step in the second functional, once it is predicted to gain under 4 meV more in the first or 8 meV in the second, and that gain is counted. One that runs out of steps may have up to 50 meV left. The size correction (after Kumagai and Oba) uses a static permittivity of 10.4 to 19.5 by axis.", "Each charge's spin was chosen at a k-point that splits degenerate levels, and in PBEsol unless another came close there, so a higher one may be the true one. Only its likeliest places were calculated, so a lower one may have been missed. Only the nearest neighbours are listed, so longer bonds may be left out.", "The remaining notes are on the crystal's structure and ground state.", "In a wide-gap oxide of Ti, V, Nb, Ta, Mo or W, the gap in r²SCAN is typically 0 to 15% below the measured edge of absorption, by our tests.", "With spin–orbit coupling a gap in r²SCAN is usually too narrow, so it needn't be nearer the real one than the gap without."], "caution": "Some of these results are doubtful; see the notes after them.", "values": {"host_band_gap_eV": 5.29, "stable_charges": [2, 1, 0, -2], "transition_levels": [{"charges": "+2/+1", "above_valence_band_eV": 1.07, "below_conduction_band_eV": 4.23}, {"charges": "+1/0", "above_valence_band_eV": 1.53, "below_conduction_band_eV": 3.77}, {"charges": "0/-2", "above_valence_band_eV": 3.73, "below_conduction_band_eV": 1.56}]}, "structure": {"cell": {"a": 11.481, "b": 9.438, "c": 7.186, "beta": 126.06}, "sites": [["Ba", "4a", 0, 0.1181, 0], ["Ba", "4a", 0.2076, 0.3246, 0.6716], ["W", "4a", 0.3827, 0.031, 0.5483], ["O", "4a", 0.0583, 0.4077, 0.1783], ["O", "4a", 0.2833, 0.1835, 0.3929], ["O", "4a", 0.3674, 0.0607, 0.7919], ["F", "4a", 0.0022, 0.1507, 0.3785], ["F", "4a", 0.1886, 0.0834, 0.893], ["F", "4a", 0.32, 0.4628, 0.0567], ["F", "4a", 0.4619, 0.1664, 0.1905]], "relaxed_in": "r²SCAN", "starting_structure": "a calculated one from the Materials Project"}, "ground_state": {"method": "r²SCAN", "program": "our DFT code", "energy_above_hull_meV_per_atom": 0, "magnetic_order": "none"}, "notes_on_the_results": {"notes": ["VASP then ran HSE06 on five of the defect's structures and on the perfect cell, with the atoms held. Those are the states that were stable in r²SCAN or might become so, and the hybrid hasn't tested any other charge. The valence-band top is the perfect cell's highest level, moved by r²SCAN's step from its k-point to the true top, and the gap of 5.3 eV is HSE06's by our DFT code. These values leave out spin–orbit coupling, which narrows the ground state's gap by 0.11 eV.", "As the Fermi level rises through the gap, the defect's charge goes from +2 to +1, then 0, then −2. (+2/+1) lies 1.07 eV above the valence-band top and 4.23 eV below the conduction-band bottom. (+1/0) lies 1.53 eV above the valence-band top and 3.77 eV below the conduction-band bottom. (0/−2) lies 3.73 eV above the valence-band top and 1.56 eV below the conduction-band bottom. It takes more than one electron at once (negative U), and there the charge −1 lies 0.72 eV higher.", "Counting from the valence-band top, the study from r²SCAN's energies, in the same gap, has (+2/+1) at 1.12 eV; (+1/0) at 1.55 eV; (0/−2) at 3.59 eV.", "At a charge of −2, it has 2 W at 1.99 Å, 2 O at 2.22 to 2.30 Å and 1 Ba at 2.66 Å, and one O atom has moved 0.8 Å away from it. At a charge of 0, it has 1 O at 1.45 Å. At a charge of +1, with one unpaired electron and 90% of the atoms' spin on two O, it has 1 O at 1.33 Å. At a charge of +2, with two unpaired electrons and 92% of the atoms' spin on two O, it has 1 O at 1.24 Å.", "At a charge of +2, HSE06 leaves a force of 3.0 eV/Å, net of any in the perfect cell, on an atom, so that state might gain up to some tenths of an eV by relaxing.", "In the study in r²SCAN, the last hole at a charge of +2 and +1 is bound hardly more deeply, if at all, than one that traps itself in the perfect crystal, which gains 1.47 eV with its self-interaction avoided. So it may belong or pass to the host, and those charges may not be stable. In such a compound of W, HSE06's gap may be too wide as well as too narrow, and the levels' depths err with it."], "on_the_method": {"known_error": "This sort of defect wasn't checked systematically, but donors' levels deeper than 0.1 eV were 0.3 eV from measured ones on average, and anion vacancies' 0.5 eV."}}, "run_times": {"this_property": ["Our DFT code, r²SCAN single point (20 atoms, 32 k-points): 19 s on 4 vCPUs (Intel Xeon).", "Our DFT code, HSE06 single point with band energies (20 atoms, 18 k-points, bands at 2 k-points): 53 s on 16 vCPUs (AMD EPYC).", "Our DFT code, r²SCAN single point with band energies (20 atoms, 60 k-points, bands at 4 k-points): 28 s on 4 vCPUs (Intel Xeon).", "Our DFT code, r²SCAN DFPT Γ-point phonons, permittivity and Born charges with their ground state (20 atoms, 32 k-points, further k-points of its own for the field's response): 57 s on 16 vCPUs (AMD EPYC).", "pydefect, finite-size charge corrections, 24 runs: 1 to 4 s each on 4 vCPUs, summing to 51 s.", "Its runs, timed or not, include those on the perfect crystal, and the semilocal search for the defect's structures."]}}